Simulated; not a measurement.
{"formula": "Ba4YSn3O12", "space_group": "Im-3m", "property": "relaxed structure and formation energy", "method": {"name": "r²SCAN", "program": "dft", "known_error": "On oxides and halides in our tests, it missed measured formation enthalpies by 0.07 eV per atom and volumes by 1% on average. Its competing phases and elements may have used any of our builds. Put on one zero, their energies agreed within 0.13 meV per atom in nine of ten, but about one magnetic run in fifty ended in another state."}, "notes": ["A learned potential took the relaxation's first steps, and DFT finished it. No distortion of lower symmetry was looked for, except any that an order of spins or orbitals brings, so the crystal may be unstable against one.", "The values with spin–orbit coupling rest on a further run, with no atom moved and the spins started along c. All the others leave it out.", "The hull is built from a list of measured and predicted phases of these elements, in the same method. Most of those were relaxed by a learned potential and then loosely by DFT, which in a few left the potential's cell as it was.", "In our tests the cohesive energies of 22 transition metals missed by 0.4 eV per atom on average, and a compound carries its elements' errors in proportion.", "The states at the Fermi level are averaged over about 0.1 eV.", "A label such as O1 counts that element's sites, in the structure's order.", "Our list of phases has no other structure of this formula, so none was compared.", "Without a U, r²SCAN can turn an insulating oxide or halide with moments into a metal.", "r²SCAN can give a metal moments that are too large, or that the real one lacks, and can choose the wrong order."], "caution": "Some of these results are doubtful; see the notes after them.", "structure": {"cell": {"a": 8.41}, "sites": [["Ba", "8c", 0.25, 0.25, 0.25], ["Y", "2a", 0, 0, 0], ["Sn", "6b", 0, 0.5, 0.5], ["O", "12d", 0.25, 0, 0.5], ["O", "12e", 0.262, 0, 0]], "relaxed_in": "r²SCAN", "before_relaxation": {"source": "a calculated one from the Alexandria database", "space_group": "Im-3m", "cell": {"a": 8.517}, "sites": [["Ba", "8c", 0.25, 0.25, 0.25], ["Y", "2a", 0, 0, 0], ["Sn", "6b", 0, 0.5, 0.5], ["O", "12d", 0.25, 0, 0.5], ["O", "12e", 0.2615, 0, 0]]}}, "values": {"formation_energy_eV_per_atom": -2.615, "energy_above_hull_meV_per_atom": 22, "cohesive_energy_eV_per_atom": 5.42, "band_gap_eV": 0.0, "states_at_fermi_level_per_eV_per_atom": 0.37, "unenhanced_sommerfeld_coefficient_mJ_per_K2_per_mol_of_atoms": 0.88, "density_g_per_cm3": 6.62, "volume_Å3_per_atom": 14.87, "magnetic_order": "ferromagnetic", "kind_of_order_is_decided_in_this_method": false, "net_moment_μB_per_formula_unit": 0.99, "formation_energy_with_spin_orbit_eV_per_atom": -2.612, "band_gap_with_spin_orbit_eV": 0.0, "states_at_fermi_level_with_spin_orbit_per_eV_per_atom": 0.38, "dimensions_of_bonding": 3, "is_polar": false, "nearest_neighbours_Å": {"Sn–O": 2.0, "Y–O": 2.2, "Ba–O": 2.97}, "neighbours": {"Ba": "12 O (6 at 2.97 and 6 at 2.98 Å) [BaO₁₂ cuboctahedron]", "Y": "6 O at 2.20 Å [YO₆ octahedron]", "Sn": "6 O (2 at 2.00 and 4 at 2.10 Å) [SnO₆ octahedron]", "O1": "2 Sn at 2.10 Å (180° apart) and 4 Ba at 2.97 Å", "O2": "1 Sn at 2.00 Å, 1 Y at 2.20 Å and 4 Ba at 2.98 Å"}, "shortest_distances_of_other_pairs_Å": {"Ba–Y": 3.64, "Ba–Sn": 3.64}, "lowest_mixture_of_other_formulas": [{"formula": "Ba4Sn3O10", "space_group": "I4/mmm", "share_of_atoms": 0.425, "formation_energy_eV_per_atom": -2.526, "structure_is_by_analogy": true}, {"formula": "BaSnO3", "space_group": "Pm-3m", "share_of_atoms": 0.375, "formation_energy_eV_per_atom": -2.463, "structure_is_from": "the Materials Project"}, {"formula": "Y2O3", "space_group": "Ia-3", "share_of_atoms": 0.125, "formation_energy_eV_per_atom": -3.871, "structure_is_from": "the Materials Project"}, {"formula": "BaO2", "space_group": "I4/mmm", "share_of_atoms": 0.075, "formation_energy_eV_per_atom": -2.087, "structure_is_from": "the Materials Project"}], "energy_above_that_mixture_meV_per_atom": 22}, "notes_on_the_results": {"notes": ["Through its 12 O, Ba shares faces with 6 Ba, 2 Y and 6 Sn, and corners with 12 Ba. Through its 6 O, Y shares faces with 8 Ba, and corners with 6 Sn. Through its 6 O, Sn shares faces with 8 Ba, and corners with 2 Y and 4 Sn (Sn–O–Sn 180°).", "The formation energy is relative to bcc Ba, hcp Y (ferromagnetic in r²SCAN, unlike the real metal; the moments lower that metal by about 40 meV per Y atom), grey Sn and O₂ molecules.", "The magnetic order is undecided, since the lowest states are too close to rank with confidence.", "Its Fermi level lies about 0.2 eV below a gap of about 3.5 eV, with 1 hole between them for every 20 atoms. A functional without exact exchange, or a high symmetry, can spread out a carrier that the real crystal traps."]}, "run_times": {"relaxation_and_ground_state": ["The learned potential PET-MAD, first guess at the structure, which DFT may not use (20 atoms): 13 s on 4 vCPUs (AMD EPYC).", "r²SCAN single point, 9 runs (20 atoms): from 9 s (4×4×4 k-mesh, light settings) to 28 s (4×4×4 k-mesh, spin-polarised, light settings) on 4 vCPUs (AMD EPYC), summing to 2.5 min.", "r²SCAN single point, 3 runs (spin-polarised): from 11 s (20 atoms, 7×7×7 k-mesh) to 25 s (20 atoms, 4×4×4 k-mesh, light settings) on 16 vCPUs (AMD EPYC), summing to 52 s.", "r²SCAN relaxation (20 atoms, 5×5×5 k-mesh, 5 steps): 9 s on 16 vCPUs (AMD EPYC).", "r²SCAN single point with band energies, 2 runs (20 atoms, 7×7×7 k-mesh, spin-polarised): 13 s (bands at 11 k-points) and 19 s (bands at 47 k-points) on 16 vCPUs (AMD EPYC).", "r²SCAN single point with density of states (20 atoms, 4×4×4 k-mesh, 8×8×8 k-mesh for the density of states, spin-polarised): 14 s on 16 vCPUs (AMD EPYC).", "r²SCAN+SOC single point with density of states (20 atoms, 4×4×4 k-mesh, 8×8×8 k-mesh for the density of states): 54 s on 16 vCPUs (AMD EPYC).", "Together these used 54 vCPU-minutes."]}}